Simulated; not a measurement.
{"formula": "YV2Co10", "space_group": "Immm", "property": "Bader charges", "method": {"name": "r²SCAN, with Bader's analysis of the density", "program": "our DFT code", "known_error": "In our tests on over 100 crystals, our DFT code's and VASP's mean charges of an element differed by 0.01 e in the median, and by about 0.3 e at most, in perchlorates, where our DFT code's match a calculation with all the electrons."}, "notes": ["Sites are numbered by element in the order of the structure's list, and are given only where an element's atoms differ by 0.05 e or more.", "A Bader charge is not an oxidation state: in a salt it's usually smaller, and in an alloy it also counts how the atoms share the space.", "Our own script averages the atoms' charges, and gives any maximum of the density on a bond between two like atoms of a non-metal or metalloid to those atoms.", "Electrons between the atoms, as in an electride, count as an atom's unless the density has a maximum there.", "The remaining notes are on the crystal's structure and ground state.", "r²SCAN puts the magnetic metals Cr, Fe and Co too low in energy beside many of their compounds, so one that has been made can seem unstable, most of all where that element is among its competing phases.", "r²SCAN can give a metal moments that are too large, or that the real one lacks, and can choose the wrong order."], "structure": {"cell": {"a": 4.637, "b": 8.352, "c": 8.281}, "sites": [["Y", "2a", 0, 0, 0], ["V", "4i", 0, 0, 0.3653], ["Co", "4g", 0, 0.3601, 0], ["Co", "4h", 0, 0.2776, 0.5], ["Co", "4j", 0.5, 0, 0.2243], ["Co", "8k", 0.25, 0.25, 0.25]], "relaxed_in": "r²SCAN", "starting_structure": "a calculated one from the Materials Project"}, "values": {"mean_charges_e": {"Y": 1.66, "V": 0.84, "Co": -0.33}, "charges_of_unlike_sites_e": {"Co1": -0.14, "Co2": -0.36, "Co3": -0.43, "Co4": -0.37}, "mean_basin_volumes_Å3": {"Y": 13.8, "V": 10.4, "Co": 12.6}}, "ground_state": {"method": "r²SCAN", "program": "our DFT code", "energy_above_hull_meV_per_atom": 50, "magnetic_order": "ferrimagnetic"}, "run_times": {"this_property": ["Our DFT code, r²SCAN single point with Bader charges (13 atoms, 540 k-points, spin-polarised): 35 s on 16 vCPUs (AMD EPYC)."]}}